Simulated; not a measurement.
{"film": "CuAl2", "face": "θ-CuAl₂(001)", "precursor": "[CuI]3", "co_reactants": ["Al(CH3)3", "H2"], "about": "A calculated cycle of thermal atomic layer deposition (ALD), in growth on one face of the film itself, so it says nothing of nucleation on another material. Its values are calculated, and use a measurement only where they say so. The precursor and the process may never have been tried, and volatility wasn't calculated. * marks an adsorbed species, (g) a gas and (s) a solid. Formulas show which atoms are joined, and no multiple bonds.", "caveat": "In rev-vdW-DF2's tests of this slab with Cl, CO and an adatom, a finer k-mesh than the energies' moved an energy of adsorption by up to 0.07 eV (5.8%), a wider cell (where the site was the same) by 0.02 eV (1.8%), and more held layers by 0.10 eV (8.0%), where the percentages are of those energies' mean size. The film is taken to be this form of the crystal, though it may grow in another, or be amorphous.", "series": ["Thermal ALD on θ-CuAl₂(001) with Al(CH3)3 and then H2, in which the metal's precursor changes", "Thermal ALD on θ-CuAl₂(001) from [CuI]3, in which the co-reactant changes", "Thermal ALD from [CuI]3 and Al(CH3)3 and then H2, in which the film or its face changes"], "conditions": "[CuI]3 at 10 Pa for 2 s, then Al(CH3)3 at 100 Pa for 10 s, then H2 at 100 Pa for 10 s, each followed by 5 s in vacuum. Single CuI units are in equilibrium with larger molecules, which are taken to land as such units with no barrier. Single Al(CH3)3 units are in equilibrium with larger molecules, which are taken to land as such units with no barrier.", "method": {"slab": "The slab was cut from the crystal at rev-vdW-DF2's lattice (a = 6.044, c = 4.870 Å), and is 7.1 Å thick, with its lowest 55% of atoms held and Al outermost. In rev-vdW-DF2 it had the lowest surface energy of 29 endings of 9 low-index faces that aren't polar, each in its smallest cell, at chemical potentials midway between those of the film's equilibria with its two neighbouring solids.", "dft": "Plane-wave PAW DFT in our DFT code. Each adsorbed fragment and each step was calculated alone on a slab about 11 to 14 Å wide. Learned potentials proposed poses and paths, and rev-vdW-DF2 gave the structures and the adsorbates' harmonic vibrations. r²SCAN+rVV10, optB88-vdW and RPBE are single points on those. optB88-vdW is close kin to rev-vdW-DF2, so their agreement shows little. RPBE has no dispersion, and can leave a molecule unbound on those structures, which acts as a false barrier to its landing, so its kinetics means little for bulky precursors.", "network": "The steps were listed by rule: the loss of each ligand, the scissions of small fragments, chosen transfers of H and of ligands, and the ways to volatile products. A step outside that list may be faster. A metal complex or silane that any of our cycles doses is taken only in the pose in which it lands, even where a step makes it on the face. Some have a form that is lower by 0.2 to about 2 eV, so such a step can be far too slow. No step here joins C* to C2*, which can matter. The co-reactant by itself runs on all this cycle's steps, which depend on the precursor's ligands, so its own deposit, and whether growth counts as self-limited, can differ greatly between cycles on one face.", "rates": "Harmonic transition-state theory, on the adsorbates' own modes less a saddle's lowest, with those under 50 cm⁻¹ raised to that, and ideal gases with their full entropy. There's no tunnelling, and equivalent paths count once. Diffusion and a molecule's landing in its adsorbed state are assumed to have no barrier. An atom joins or leaves a solid, with no barrier, as a bare adatom. On a flat face a lone one usually lies well above the solid, so the last ligand may leave more easily at a real step or island. A metal atom can also do so with one of the face's O, as at a kink, and in a further run with one halogen. Either can give etching, which may or may not be real. Where DFT's layers of a compound film's own elements, or of Al or Zn, gather into islands, atoms also pass straight between those and the solids, which can speed etching as well as growth, though a step's values are a lone adatom's. Other atoms first have to leave theirs.", "simulation": "Our own mean-field rate equations, with 15 sites a nm² and nothing fitted to measurements, ran from the clean face for up to 100 cycles. Residues can go on building up for thousands, so even a growth that isn't marked as still changing may later fall, or stop. By-products never return, one with a metal, Si or B but no C or H leaves no faster than its vapour pressure in that functional allows (where it isn't also a reactant, and the calculated solids and 100 Pa of O2 can make it up; RPBE's is often many powers of ten above the others', and can give false etching), and the face keeps its structure. In a cycle, residues stay on top and block the face, and a solid that their chemical potentials favour is only noted. The precursor was also run by itself, on the steps that all its cycles on this face share, and once more with its metal's carbides, nitrides, oxides and phosphides free to grow and one atomic layer of the film within reach. Any carbon of its own can also become graphite, with no barrier, in a third such run, and in no other. In those three its own O, and its N except on a nitride, are crowded as its other fragments are. No other solid has a surface of its own, so the model can miss the growth of an oxide that ends a real window. The cycles ended sooner only where they repeated exactly, or were very slow to integrate. Any others are marked as still changing if their deposit varied by over 5% plus 0.005 atoms a nm² in the last 30, unless they swing. A swing's mean can depend on the time steps. The metal and each calculated compound of the film's two elements can grow, with no barrier to nucleation or to mixing, though a bare metal atom reaches a compound only through its pure solid, and one atomic layer of the earlier film can react in each cycle, or in the whole of a reactant's run by itself. Many windows rest on that depth. Bare foreign adatoms that are under 1e-20 a site name no solid, unless the face also holds islands of them, or bare carbon chains.", "crowding": "A fragment's binding weakens as in DFT's layers of it, or of one with the same two or more atoms other than H, and steeply beyond the densest, which a small cell can make too sharp for a large ligand. Any other, and NH3, is raised by the layer's spreading pressure times its van der Waals footprint, and if it's volatile by at most its binding. Any attraction in DFT's layers is left out, unless single atoms gather into islands. A gas with a calculated vapour pressure counts as volatile above 1e-4 Pa, a sharp switch that can itself start or stop the growth. Only this cycle's own layers lend their curves, so another cycle on this face may crowd the same fragment differently. A molecule that may lie on top of the layer takes almost no room, so one that evaporates slowly can pile up past a layer. A metal complex's saddle is raised as its reactants are, and any other by the mean of its two sides. There are no hydrogen bonds between unlike species, so NH3 and H2O are hindered too much. In 5678 of our rev-vdW-DF2 calculations of a fragment or a saddle in a layer of another, made after this rule was chosen, the mean rise was 0.52 eV, and 0.80 eV by this rule, whose mean error was 0.50 eV (77% of the rises' mean size). 40% of those layers were of O, CO, Cl or F, and 75% on pure metals. A full layer can jam, since a step's products need their whole size in it, which can give a false lack of growth. Growth can be very sensitive to those sizes: making one residue 7% smaller cut one cycle's a hundredfold, and giving fragments that differ only in H their own sizes, in place of one, moved some onsets by over 200 K, in several functionals alike. The model also assumes that H crowds only H, that bare metal atoms crowd only each other, that a co-reactant's own O, N, halogen, Si, B, Al or Zn species crowd only each other (but for O beside a halide or oxide precursor), and that all the rest crowd each other. In DFT's layers those groups do crowd each other. The assumption stands in for a real layer's defects and for reactions on top of it, so the groups' amounts can add up to more than a real face holds. One further run has a single group."}, "checks_against_measurements": ["This model missed our pass mark against published processes (70% of each outcome right, and temperatures within 50 K, better than guessing their median and 75% in order). So did an earlier version, whose cases guided its changes. It ran at its own doses, on flat faces, and is fitted to no case, but wasn't built blind to any. Growth counted, self-limited or not, at any temperature that the paper tried, unless one foreign solid stayed favoured. The figures are rev-vdW-DF2's. Its new cases are too few for a pass. Of 6 processes that grew the metal, it grew it in 3, but all of those are just old cases with one more dose. In 6 that grew an oxide or a nitride, it grew no metal, but nothing else either. For 7 precursors, its temperatures of decomposition were a mean 219 K from the published ones (42% of the absolute temperature; +162 K with its sign), or 120 K (23%; +40 K) if their carbon can become graphite, against 85 K for guessing their median. Many of the published ones are only upper bounds, and one is disputed. On the old cases, which are no test of the changes, it grew the metal in 19 of the 24 that did (RPBE in 4, and rev-vdW-DF2 in 2 if every adsorbate crowds every other), and wrongly in 3 of the 11 that didn't. It was off by 78 K (16%; +58 K) in 18 lowest reported temperatures of growth, against 47 K for guessing, and by 267 K (50%; +255 K) in 8 of decomposition, or 126 K (24%; +37 K) with graphite, against 86 K. Temperatures outside 50 to 650 °C count as those ends, and without graphite 9 of the 15 precursors didn't decompose below 650 °C. Most of the processes that grew the metal burn the ligands of Ru, Rh or Ir, and none confirms the model's growth from a chloride, or of a silicide or an aluminide.", "Against the tabulated enthalpies of 26 whole reactions of 12 precursors (halides, carbonyls and RuO₄), for each molecule of precursor, the mean absolute error was 1.57 eV (47% of the mean size) in rev-vdW-DF2, 1.59 (47%) in r²SCAN+rVV10, 1.94 (57%) in optB88-vdW and 1.76 (52%) in RPBE. Every one was too far uphill in every method, so the methods' spread doesn't show this error. VASP repeated three of them in all but RPBE, and was a further 0.05 to 0.36 eV uphill (2% to 13% of the error). In rev-vdW-DF2, 93 differences between them of over 0.3 eV (5.1 on average) were 15% off, and 95% had the right sign. So rev-vdW-DF2 missed our pass mark (0.5 eV and 15%). For 3 that burn two precursors' ligands, the mean absolute error was 5.53 eV (8.9% of the mean size) in rev-vdW-DF2, 4.46 (7.1%) in r²SCAN+rVV10, 5.67 (9.1%) in optB88-vdW and 4.88 (7.8%) in RPBE. So rev-vdW-DF2 missed our pass mark (the same).", "Against 15 barriers of small molecules on Ru, Rh, Ir and NiAl, derived from measurements (three are those of functionals that match molecular beams, one of them RPBE), the mean absolute error was 0.41 eV (46% of the mean size) in rev-vdW-DF2, 0.50 (55%) in r²SCAN+rVV10, 0.35 (39%) in optB88-vdW and 0.16 (18%) in RPBE. On average rev-vdW-DF2 put the 7 from the gas 0.56 eV (77%) too low, the 5 splittings on the surface 0.29 eV (31%) too low and the 3 recombinations 0.28 eV (22%) too high. In rev-vdW-DF2, 29 differences between them of over 0.2 eV (0.87 on average) were 58% off, and 86% had the right sign. So rev-vdW-DF2 missed our pass mark (0.2 eV and 25%, with differences under 50% off and 85% right in sign). RPBE met it. Trends between faces are barely tested. No measured case had a halogen, a precursor or a large ligand, or was on Mo or a silicide.", "Against 9 binding energies of H, O and small molecules on Ru, Rh and Ir, derived from measurements, the mean absolute error was 0.33 eV (29% of the mean size) in rev-vdW-DF2, 0.49 (43%) in r²SCAN+rVV10, 0.33 (29%) in optB88-vdW and 0.29 (25%) in RPBE. In rev-vdW-DF2, all of them were too strong. RPBE's error is mostly that of NH₃ and two alkanes, which it binds too weakly or not at all. In rev-vdW-DF2, 7 differences between them of over 0.2 eV (0.61 on average) were 25% off, and 100% had the right sign. So rev-vdW-DF2 missed our pass mark (0.2 eV and 25%, with differences under 50% off and 85% right in sign). Trends between faces are barely tested. No measured case had a halogen, a precursor or a large ligand, or was on Mo or a compound."], "this_network": {"fragments": 44, "steps": {"with a saddle": 62, "with no saddle on their lowest proposed path": 2, "with an estimated top": 4, "dropped, since a fragment of theirs falls apart by itself": 1, "left out for want of a value": 1}, "layers": 10, "left_out": ["AlI* + H* → Al* + HI*"]}, "how_steps_are_given": "Each functional's list is the reaction energy and the barrier (electronic, in eV), and log10 of the rate constant per second at 200, 300 and 400 °C. All are for the bare face, and count from reactants that lie apart, so crowding changes them. A rate is the constant times each reactant's coverage, and a landing's is for one site at its dose's pressure. The bonds and the prefactor are rev-vdW-DF2's, and the prefactor goes with the electronic barrier at 300 °C. The lists of fastest steps rank only scissions, chosen transfers and desorption, and not additions or most other reverse steps, which may be faster.", "cycle": {"simulation": "rev-vdW-DF2's at 125 °C", "outcome": "unlimited growth, off the film's composition, with solid C favoured", "its last cycle's balance for each Cu atom, to two figures, without traces but with side reactions, which an endless supply of gas can make huge": "Al(CH3)3(g) + 0.33 [CuI]3(g) → Cu(s) + Al(CH3)2I(g) + 0.91 CH3(g) + 0.087 CH4(g)", "route": "One closed route along that cycle's net flows, for one unit of Cu. Others run beside it, so its net reaction needn't be the balance. On balance this route takes up no H2.", "net": {"reaction": "Al(CH3)3(g) + 1/3 [CuI]3(g) → Cu(s) + Al(CH3)2I(g) + CH3(g)", "electronic energy, and free energy at 200, 300 and 400 °C with each gas at 1 bar, in eV": {"rev-vdW-DF2": [0.82, 0.35, 0.26, 0.18], "r²SCAN+rVV10": [0.52, 0.04, -0.05, -0.13], "optB88-vdW": [0.82, 0.35, 0.26, 0.18], "RPBE": [0.97, 0.5, 0.41, 0.33]}, "agreement": "The functionals disagree on the sign at 300 °C, where they differ by up to 0.46 eV, or 188% of its mean size.", "by_other_methods": {"about": "Enthalpy at 298 K, partly from measurement. The gases and the solid's free atoms are in each method, in Gaussians, with rev-vdW-DF2's vibrations. The atoms condense by their elements' measured enthalpies of sublimation (CRC Handbook, 2000), and a compound forms from its elements in rev-vdW-DF2. It has no spin–orbit coupling, whose lowering of a heavy atom would put deposition further downhill. No rate or simulation uses it. Against the tabulated enthalpies of 12 reductions of gaseous halides and oxides by H₂, the mean absolute error was 0.46 eV (20% of the mean size) in ωB97M-V, 0.55 (23%) in ωB97M(2) and 0.35 (15%) in CCSD(T). So ωB97M-V missed our pass mark (0.5 eV and 15%). On the 26 reactions by which the slabs' methods were checked, the mean absolute error was 0.72 eV (21% of the mean size) in ωB97M-V, 0.85 (25%) in ωB97M(2) and 0.32 (9.4%) in CCSD(T). On the 3 that burn ligands, the mean absolute error was 1.68 eV (2.7% of the mean size) in ωB97M-V, 1.68 (2.7%) in ωB97M(2) and 0.32 (2.1%) in CCSD(T) (on the 1 that gave a value). No scored case had Rh or Ir.", "enthalpy_at_25_°C_eV": {"CCSD(T)": 1.08, "ωB97M-V": 0.96, "ωB97M(2)": 1.17}}}, "doses": [{"dose": "[CuI]3", "sum": "1/3 [CuI]3(g) + CH3* → Cu(s) + CH3(g) + I*", "steps": [{"step": "[CuI]3(g) → 3 CuI*", "times": "1/3", "rev-vdW-DF2": [-4.29, 0.0, 3.5, 3.5, 3.5], "r²SCAN+rVV10": [-4.46, 0.0, 3.5, 3.5, 3.4], "optB88-vdW": [-4.29, 0.0, 3.5, 3.5, 3.4], "RPBE": [-3.03, 0.0, 3.5, 3.5, 3.5]}, {"step": "CuI* → Cu* + I*", "rev-vdW-DF2": [0.22, 0.31, 8.7, 9.3, 9.7], "r²SCAN+rVV10": [0.01, 0.12, 10.7, 11.0, 11.1], "optB88-vdW": [0.21, 0.28, 9.0, 9.5, 9.9], "RPBE": [0.34, 0.42, 7.5, 8.3, 8.9], "bonds_at_the_saddle": "Cu–I 3.01 Å", "log10_prefactor": 12.0}, {"step": "CH3* → CH3(g)", "rev-vdW-DF2": [2.27, 2.27, -7.6, -3.6, -0.8], "r²SCAN+rVV10": [2.11, 2.11, -5.8, -2.1, 0.4], "optB88-vdW": [2.3, 2.3, -7.8, -3.8, -1.0], "RPBE": [1.95, 1.95, -4.1, -0.8, 1.6], "log10_prefactor": 16.4}, {"step": "Cu* → Cu(s)", "reaction_energy_eV": {"rev-vdW-DF2": -0.4, "r²SCAN+rVV10": -0.4, "optB88-vdW": -0.36, "RPBE": -0.32}}]}, {"dose": "Al(CH3)3", "sum": "Al(CH3)3(g) + I* → Al(CH3)2I(g) + CH3*", "steps": [{"step": "Al(CH3)3(g) → Al(CH3)3*", "rev-vdW-DF2": [-0.98, 0.0, 5.0, 4.9, 4.9], "r²SCAN+rVV10": [-1.14, 0.0, 5.0, 4.9, 4.9], "optB88-vdW": [-1.03, 0.0, 5.0, 4.9, 4.9], "RPBE": [-0.21, 0.0, 2.3, 2.1, 2.0]}, {"step": "Al(CH3)3* + I* → Al(CH3)3I*", "note": "Its lowest proposed path had no saddle. Any further barrier is the height of a pose on that path over the lowest one.", "rev-vdW-DF2": [0.23, 0.23, 10.1, 10.3, 10.4], "r²SCAN+rVV10": [0.41, 0.41, 8.2, 9.1, 9.7], "optB88-vdW": [0.16, 0.16, 10.4, 10.5, 10.6], "RPBE": [0.06, 0.21, 8.9, 9.3, 9.6], "log10_prefactor": 12.3}, {"step": "Al(CH3)3I* → Al(CH3)2I* + CH3*", "rev-vdW-DF2": [-0.51, 0.36, 9.2, 9.8, 10.3], "r²SCAN+rVV10": [-0.52, 0.45, 8.3, 9.1, 9.7], "optB88-vdW": [-0.5, 0.34, 9.4, 10.0, 10.5], "RPBE": [-0.43, 0.39, 8.9, 9.6, 10.1], "bonds_at_the_saddle": "Al–C 3.51 Å", "log10_prefactor": 13.0}, {"step": "Al(CH3)2I* → Al(CH3)2I(g)", "rev-vdW-DF2": [1.43, 1.43, 2.9, 5.3, 7.1], "r²SCAN+rVV10": [1.52, 1.52, 1.9, 4.5, 6.4], "optB88-vdW": [1.48, 1.48, 2.3, 4.9, 6.6], "RPBE": [0.6, 0.6, 11.7, 12.7, 13.1], "log10_prefactor": 17.9}]}]}, "competing_reactions": {"fastest_steps_of_each_reactant_and_ligand": {"CuI*": [{"step": "CuI* → Cu* + I*", "values": "as above"}, {"step": "CuI* + Al* → AlI* + Cu*", "note": "Its top is the highest of several saddles.", "rev-vdW-DF2": [0.44, 0.44, 8.2, 9.1, 9.7], "r²SCAN+rVV10": [0.37, 0.37, 9.0, 9.7, 10.1], "optB88-vdW": [0.41, 0.41, 8.5, 9.4, 10.0], "RPBE": [0.55, 0.55, 7.1, 8.2, 8.9], "bonds_at_the_saddle": "Cu–I 2.50 Å, I–Al 3.18 Å", "log10_prefactor": 13.0}, {"step": "Al(CH3)2* + CuI* → Al(CH3)2I* + Cu*", "rev-vdW-DF2": [0.0, 5.5, 6.6, 7.4], "r²SCAN+rVV10": [-0.04, 0.77, 4.0, 5.4, 6.4], "optB88-vdW": [-0.12, 0.61, 5.6, 6.8, 7.6], "RPBE": [0.06, 0.75, 4.1, 5.5, 6.5], "bonds_at_the_saddle": "Cu–I 4.21 Å, Al–I 2.64 Å", "log10_prefactor": 12.2}, {"step": "CuI* → CuI(g)", "rev-vdW-DF2": [3.19, 3.19, -17.3, -11.5, -7.5], "r²SCAN+rVV10": [3.51, 3.51, -20.7, -14.3, -9.9], "optB88-vdW": [3.18, 3.18, -17.2, -11.5, -7.5], "RPBE": [2.55, 2.55, -10.5, -5.9, -2.7], "log10_prefactor": 16.5}], "Al(CH3)3*": [{"step": "Al(CH3)3* → Al(CH3)2* + CH3*", "rev-vdW-DF2": [-0.06, 0.16, 9.7, 10.0, 10.2], "r²SCAN+rVV10": [-0.05, 0.1, 10.4, 10.6, 10.7], "optB88-vdW": [-0.02, 0.23, 9.0, 9.4, 9.7], "RPBE": [-0.09, 0.29, 8.4, 8.9, 9.3], "bonds_at_the_saddle": "Al–C 2.66 Å", "log10_prefactor": 11.5}, {"step": "Al(CH3)3* → Al(CH3)3(g)", "rev-vdW-DF2": [0.98, 0.98, 7.4, 9.1, 10.2], "r²SCAN+rVV10": [1.14, 1.14, 5.8, 7.7, 9.1], "optB88-vdW": [1.03, 1.03, 6.9, 8.7, 9.9], "RPBE": [0.21, 0.21, 13.0, 13.1, 13.1], "log10_prefactor": 17.7}, {"step": "Al(CH3)3* + CuI* → Al(CH3)3I* + Cu*", "note": "Its top isn't a converged saddle, but is held where a learned potential's was. In DFT further bonds parted beyond its top.", "rev-vdW-DF2": [0.44, 4.0, 5.3, 6.2], "r²SCAN+rVV10": [0.43, 0.84, 2.5, 4.0, 5.1], "optB88-vdW": [0.37, 0.65, 4.4, 5.7, 6.5], "RPBE": [0.4, 0.88, 2.0, 3.7, 4.8], "log10_prefactor": 11.4}], "H2*": [{"step": "H2* → H2(g)", "rev-vdW-DF2": [0.05, 0.05, 11.3, 11.2, 11.2], "r²SCAN+rVV10": [0.05, 0.05, 11.3, 11.3, 11.2], "optB88-vdW": [0.06, 0.06, 11.2, 11.1, 11.1], "RPBE": [-0.01, 0.0, 12.0, 11.8, 11.6], "log10_prefactor": 11.7}, {"step": "H2* → 2 H*", "rev-vdW-DF2": [-0.13, 3.9, 4.9, 5.5], "r²SCAN+rVV10": [-0.1, 0.56, 4.7, 5.5, 6.0], "optB88-vdW": [-0.22, 0.68, 3.5, 4.5, 5.2], "RPBE": [-0.07, 0.73, 2.8, 4.0, 4.7], "bonds_at_the_saddle": "H–H 1.10 Å", "log10_prefactor": 10.4}, {"step": "H2* + I* → HI* + H*", "note": "Its top isn't a converged saddle, but is held where a learned potential's was.", "rev-vdW-DF2": [1.34, 1.36, -3.6, -1.2, 0.5], "r²SCAN+rVV10": [1.55, 1.56, -5.8, -3.0, -1.1], "optB88-vdW": [1.31, 1.32, -3.2, -0.9, 0.7], "RPBE": [1.31, 1.31, -3.1, -0.7, 0.9], "log10_prefactor": 10.7}], "CH3*": [{"step": "CH3* → CH2* + H*", "rev-vdW-DF2": [-0.02, 1.47, -2.2, 0.3, 2.0], "r²SCAN+rVV10": [-0.15, 1.42, -1.6, 0.7, 2.4], "optB88-vdW": [-0.06, 1.52, -2.7, -0.1, 1.7], "RPBE": [0.11, 1.64, -4.0, -1.2, 0.8], "bonds_at_the_saddle": "C–H 1.74 Å", "log10_prefactor": 13.2}, {"step": "CH3* → CH3(g)", "values": "as above"}]}, "the_precursor_alone": {"about": "One dose and purge of the precursor on the clean face at 400 °C, in rev-vdW-DF2's simulation.", "gases_given_off_less_taken_up_per_nm2": {"I2(g)": 3800, "[CuI]3(g)": -2600, "AlI3(g)": 10, "I(g)": 2.8, "[CuI]2(g)": -0.62, "[CuI]4(g)": -0.51, "CuI(g)": -0.5}, "left_on_each_nm2": {"Cu*": 7.0, "I*": 6.0}, "doubt": "For its gases to leave at 400 °C, the model's crowding has to weaken their binding: I2's by at least 1.2 eV. On a real face they may stay, or react in another way.", "one_of_its_routes": "[CuI]3(g) → 3 Cu(s) + 3/2 I2(g)", "steps": [{"step": "[CuI]3(g) → 3 CuI*", "values": "as above"}, {"step": "CuI* → Cu* + I*", "times": "3", "values": "as above"}, {"step": "2 I* → I2(g)", "times": "3/2", "note": "No minimum was found for I2*, whose pieces stand for it.", "rev-vdW-DF2": [3.45, 3.45, -20.8, -14.6, -10.2], "r²SCAN+rVV10": [3.87, 3.87, -25.3, -18.3, -13.3], "optB88-vdW": [3.46, 3.46, -20.9, -14.6, -10.3], "RPBE": [2.77, 2.77, -13.6, -8.6, -5.1], "log10_prefactor": 15.8}, {"step": "Cu* → Cu(s)", "times": "3", "values": "as above"}]}, "by_thermodynamics": {"about": "Each reactant's most favourable overall reaction by itself or with the film, whatever its rate, among the calculated solids and this network's gases, by rev-vdW-DF2's free energy at 300 °C.", "[CuI]3": {"reaction": "4 CuAl2(s) + [CuI]3(g) → AlI3(s) + 7 CuAl(s)", "electronic energy, and free energy at 200, 300 and 400 °C with each gas at 1 bar, in eV": {"rev-vdW-DF2": [-4.59, -3.45, -3.22, -3.0], "r²SCAN+rVV10": [-5.38, -4.24, -4.02, -3.8], "optB88-vdW": [-4.88, -3.74, -3.52, -3.29], "RPBE": [-2.66, -1.52, -1.29, -1.07]}, "agreement": "The functionals agree on the sign at 300 °C, where they differ by up to 2.73 eV, or 91% of its mean size."}, "Al(CH3)3": {"reaction": "3 CuAl2(s) + Al(CH3)3(g) → Al4C3(s) + 3 CuAl(s) + 9/2 H2(g)", "electronic energy, and free energy at 200, 300 and 400 °C with each gas at 1 bar, in eV": {"rev-vdW-DF2": [-0.13, -2.18, -2.44, -2.7], "r²SCAN+rVV10": [-0.29, -2.34, -2.6, -2.87], "optB88-vdW": [-0.52, -2.57, -2.83, -3.1], "RPBE": [1.31, -0.74, -1.0, -1.27]}, "agreement": "The functionals agree on the sign at 300 °C, where they differ by up to 1.83 eV, or 83% of its mean size."}, "H2": "none"}, "decomposition_in_the_gas": {"method": "Single points in Gaussian bases in our DFT code, on PBE0-D3(BJ) structures, for the single steps that a search with the learned potential OrbMol-v2 found likeliest. Saddles have transition-state theory's rates, and bonds that break without one a ceiling, from rejoining at every collision. The rates are for 10 Pa of the vapour in 100 Pa of N2, and are forward ones alone, so less is lost where the products rejoin. Surfaces, chains and routes of several steps aren't counted, and can be far faster. Against 5 measured rates of silanes' and aluminium alkyls' eliminations at high pressure, the rates were off by a mean factor of 18.1 in ωB97M-V, 19.8 in PBE0-D3(BJ) and 86.0 in r²SCAN-D4. As free-energy barriers, in ωB97M-V, 8 differences between them of over 0.2 eV (0.68 on average) were 29% off, and 100% had the right sign. So ωB97M-V missed our pass mark (tenfold, with differences under 50% off and 85% right in sign). No transition metal's rate was checked, nor the slowing at low pressure. These rates aren't in the simulation.", "[CuI]3": {"fastest_at_400_°C": "CuI → Cu + I", "doubts": ["These are the rates of the route through single CuI alone, and neither the vapour's rate nor a ceiling on it: at 300 °C it's mostly oligomers, which may decompose far faster by themselves."], "log10 of the calculated channels' forward rate per second at 200, 300 and 400 °C": {"ωB97M-V": [-33.1, -24.8, -18.9], "PBE0-D3(BJ)": [-33.4, -25.0, -19.1], "r²SCAN-D4": [-36.4, -27.5, -21.3], "ωB97M(2)": [-36.5, -27.6, -21.3]}, "notes_on_the_results": {"doubts": ["The splitting of Cu2I2 or Cu3I3 or Cu4I4 isn't counted as decomposition. In ωB97M-V, under 0.1% of the formula units in 10 Pa are single CuI at 100 °C, and under 0.1% at 400 °C. The total lacks their reactions with each other, and the oligomers' own channels."]}}, "Al(CH3)3": {"fastest_at_400_°C": "Al(CH3)3 → Al(CH3)2 + CH3", "log10 of a ceiling on the calculated channels' forward rate per second at 200, 300 and 400 °C": {"ωB97M-V": [-21.6, -14.8, -9.9], "PBE0-D3(BJ)": [-18.9, -12.6, -8.1], "r²SCAN-D4": [-17.6, -11.4, -7.1], "ωB97M(2)": [-21.1, -14.3, -9.6], "CCSD(T)": [-20.3, -13.7, -9.0]}}, "H2": {"fastest_at_400_°C": "H2 → 2 H", "log10 of a ceiling on the calculated channels' forward rate per second at 200, 300 and 400 °C": {"ωB97M-V": [-39.8, -31.6, -25.8], "PBE0-D3(BJ)": [-38.0, -30.1, -24.5], "r²SCAN-D4": [-39.4, -31.3, -25.6], "ωB97M(2)": [-39.8, -31.6, -25.8], "CCSD(T)": [-40.2, -31.9, -26.1]}}}}, "simulated_growth": {"about": "Simulated every 25 °C. Growth is the metal's atoms a nm² in the last cycle, and counts from 0.15. It's unlimited, as in chemical vapour deposition, if it's over 30 or if a dose of the precursor by itself still deposits over a quarter as much after 200 to 1,900 s of it, on the shared steps, which lack any traps or routes that this cycle's add. That deposit may then still be changing, by tenfold or more. What one reactant deposits otherwise is named at about that share, and etching is a net loss of the metal. Such rates assume an endless supply of gas. Self-limited growth needn't be saturated, since the cycle may clear the residues that stop a reactant by itself. A window is where growth is self-limited, the metal's share of the deposit is within 9 at.% of the film's, the precursor doesn't go on depositing with its residues, and no foreign solid is named. One is named only if it's favoured at the end of every dose (in unlimited growth, of the precursor's), among the elements and the incomplete set of compounds, nearly all binary, that were calculated. The face also has to hold over one atom a nm² of each of its foreign elements, even if only in whole ligands, so a solid may be favoured within a window too. Of several, the one that gains most for each of its atoms is named, though another may be more stable. All four functionals put every checked deposition from a halide, a carbonyl or RuO4 too far uphill, by about half of its enthalpy's mean size, so a lack of growth, or etching, may be false even where they agree.", "doubt": "For this halide the functionals may err downhill. rev-vdW-DF2's enthalpy of 1/4 [CuI]4(g) → Cu(s) + 1/2 I2(g) at 25 °C is 0.16 eV, 62% under ωB97M-V's 0.42 (which uses the metal's measured sublimation), and optB88-vdW's is near it. So their growth, above all by the precursor alone, may be false or begin too cold. Any metal from the precursor by itself grows at this compound face's rates, though it would soon cover the face, so such growth may be false. In rev-vdW-DF2 CuI's dose is over 10,000 times its vapour pressure at 50 to 175 °C, so it would probably just condense there. The model doesn't let it, so any growth there may be false. Growth counts as self-limited at 275 to 300 °C in r²SCAN+rVV10, though it's unlimited at a lower temperature. Only thresholds tell the two apart, so it may still rise in step with the dose. Near or below the simulated amounts of Cu*, CH3* and CH*, DFT's layers rebuild the face or react, so their saturation is unsure, and a real face may go on reacting.", "rev-vdW-DF2": {"outcomes": {"50 to 75 °C": "no growth of CuAl2", "100 °C": "no growth of CuAl2, with solid C favoured", "125 to 150 °C": "unlimited growth, off the film's composition, with solid C favoured", "175 to 200 °C": "no growth of CuAl2, with solid C favoured", "225 to 325 °C": "unlimited growth, off the film's composition, with solid C favoured", "350 to 425 °C": "unlimited growth, off the film's composition", "450 to 600 °C": "unlimited growth, off the film's composition, with solid C favoured", "625 to 650 °C": "unlimited growth, off the film's composition"}, "°C": [100, 150, 200, 250, 300, 350, 400], "Cu in a cycle": [0.12, 0.8, 0.11, 5.1, 150, 1700, 6900], "Al in a cycle": [0, 0, 0, 0.083, 4.0, 41, 300], "Cu from the precursor alone": [0.047, 1.1, 14, 100, 550, 2300, 7600], "still_changing_in_the_last_cycle": "125 to 175 °C", "earlier_cycles_that_did_grow_where_the_last_doesn't,_if_ten_or_more": {"175 °C": 55, "200 °C": 50}, "at_100_°C_where_the_cycles_give_no_growth": {"left_on_each_nm2": {"CH3*": 7.9, "Cu*": 5.3, "CH2*": 0.26}, "most_limiting_step": "CH3* → CH3(g), in the dose and purge of [CuI]3. Its barrier on the bare face is 2.27 eV. Made ten times faster both ways, it raises the growth a few cycles later from 0.12 to 0.51, the most of 6 tried that pile up no residue. Over the last 20 of 200 more cycles the mean growth is 0.49 with that haste, and 0.12 without."}}, "r²SCAN+rVV10": {"outcomes": {"50 °C": "no growth of CuAl2", "75 to 150 °C": "self-limited growth, off the film's composition", "175 to 200 °C": "no growth of CuAl2, with solid C favoured", "225 to 250 °C": "unlimited growth, off the film's composition, with solid C favoured", "275 to 300 °C": "self-limited growth, off the film's composition, with solid C favoured; a dose converts or removes nearly all of the main solid within reach, so the amounts may depend on that assumed depth", "325 to 350 °C": "unlimited growth, off the film's composition, with solid C favoured; a dose converts or removes nearly all of the main solid within reach, so the amounts may depend on that assumed depth", "375 °C": "unlimited growth, off the film's composition, with solid C favoured; a dose converts or removes nearly all of the main solid within reach, so the amounts may depend on that assumed depth; the co-reactant by itself, from the clean face, goes on depositing its own metal", "400 °C": "unlimited growth, off the film's composition; a dose converts or removes nearly all of the main solid within reach, so the amounts may depend on that assumed depth; the co-reactant by itself, from the clean face, goes on depositing its own metal", "425 °C": "unlimited growth; a dose converts or removes nearly all of the main solid within reach, so the amounts may depend on that assumed depth; the co-reactant by itself, from the clean face, goes on depositing its own metal", "450 to 475 °C": "unlimited growth; the co-reactant by itself, from the clean face, goes on depositing its own metal", "500 to 525 °C": "unlimited growth, with solid C favoured; the co-reactant by itself, from the clean face, goes on depositing its own metal", "550 to 650 °C": "unlimited growth, off the film's composition, with solid C favoured; the co-reactant by itself, from the clean face, goes on depositing its own metal"}, "°C": [100, 150, 200, 250, 300, 350, 400], "Cu in a cycle": [3.9, 0.2, 0.05, 2.2, 17, 40, 140], "Al in a cycle": [0.053, 0, 0.023, 1.0, 9.1, 40, 180], "Cu from the precursor alone": [0, 0, 0.066, 0.58, 4.1, 24, 110], "atoms from Al(CH3)3 alone, in one dose after a long exposure of the clean face": [0, 0, 0, 0.039, 0.72, 8.2, 65], "still_changing_in_the_last_cycle": "125 to 200 °C", "earlier_cycles_that_did_grow_where_the_last_doesn't,_if_ten_or_more": {"50 °C": 39, "175 °C": 83, "200 °C": 60}, "at_50_°C_where_the_cycles_give_no_growth": {"left_on_each_nm2": {"CH3*": 8.0, "Cu*": 0.74, "H*": 0.23, "I*": 0.15}, "most_limiting_step": "CH3* → CH3(g), in the dose and purge of [CuI]3. Its barrier on the bare face is 2.11 eV. Made ten times faster both ways, it raises the growth a few cycles later from 0.14 to 0.41, the most of 9 tried that pile up no residue. Over the last 20 of 200 more cycles the mean growth is 0.42 with that haste, and 0.14 without."}}, "optB88-vdW": {"outcomes": {"50 to 100 °C": "no growth of CuAl2", "125 to 175 °C": "unlimited growth, off the film's composition, with solid C favoured", "200 °C": "no growth of CuAl2, with solid C favoured", "225 to 375 °C": "unlimited growth, off the film's composition, with solid C favoured", "400 °C": "unlimited growth, off the film's composition", "425 to 650 °C": "unlimited growth, off the film's composition, with solid C favoured"}, "°C": [100, 150, 200, 250, 300, 350, 400], "Cu in a cycle": [0.063, 1.4, 0.14, 8.5, 140, 1300, 6400], "Al in a cycle": [0, 0, 0, 0.04, 1.9, 23, 170], "Cu from the precursor alone": [0.048, 1.1, 14, 110, 560, 2300, 7700], "atoms from Al(CH3)3 alone, in one dose after a long exposure of the clean face": [0, 0, 0, 0, 0, 0.28, 2.8], "still_changing_in_the_last_cycle": "150 to 200 and 250 °C", "earlier_cycles_that_did_grow_where_the_last_doesn't,_if_ten_or_more": {"200 °C": 83}, "at_100_°C_where_the_cycles_give_no_growth": {"left_on_each_nm2": {"Cu*": 8.7, "CH3*": 8.1, "CH2*": 0.066, "H*": 0.057}, "most_limiting_step": "CH3* → CH3(g), in the dose and purge of [CuI]3. Its barrier on the bare face is 2.30 eV. Made ten times faster both ways, it raises the growth a few cycles later from 0.063 to 0.29, the most of 7 tried that pile up no residue. Over the last 20 of 200 more cycles the mean growth is 0.29 with that haste, and 0.062 without."}}, "RPBE": {"outcomes": {"50 to 75 °C": "no growth of CuAl2", "100 to 175 °C": "self-limited growth, off the film's composition", "200 to 275 °C": "self-limited growth, off the film's composition, with solid C favoured", "300 to 475 °C": "unlimited growth, off the film's composition, with solid C favoured", "500 to 650 °C": "unlimited growth, off the film's composition"}, "°C": [100, 150, 200, 250, 300, 350, 400], "Cu in a cycle": [0.51, 1.5, 2.0, 2.7, 4.6, 9.0, 20], "Al in a cycle": [0, 0, 0, 0.15, 0.32, 0.68, 1.3], "Cu from the precursor alone": [0, 0.0066, 0.061, 0.38, 1.6, 5.8, 17], "atoms from Al(CH3)3 alone, in one dose after a long exposure of the clean face": [0, 0, 0, 0.011, 0.26, 1.5, 2.1], "still_changing_in_the_last_cycle": "225 °C", "at_75_°C_where_the_cycles_give_no_growth": {"left_on_each_nm2": {"Cu*": 11, "CH3*": 6.1}, "most_limiting_step": "CH3* → CH3(g), in the dose and purge of [CuI]3. Its barrier on the bare face is 1.95 eV. Made ten times faster both ways, it raises the growth a few cycles later from 0.11 to 0.5, the most of 4 tried that pile up no residue. Over the last 20 of 200 more cycles the mean growth is 0.5 with that haste, and 0.11 without."}}, "rev-vdW-DF2, if every adsorbate crowds every other": {"50 to 100 °C": "no growth of CuAl2", "125 to 200 °C": "unlimited growth, off the film's composition", "225 to 325 °C": "unlimited growth, off the film's composition, with solid C favoured", "350 to 450 °C": "unlimited growth, off the film's composition", "475 to 575 °C": "unlimited growth, off the film's composition, with solid C favoured", "600 to 650 °C": "unlimited growth, off the film's composition"}, "rev-vdW-DF2, if a metal atom can join or leave the film with one halogen, as at a kink": {"50 to 75 °C": "no growth of CuAl2", "100 °C": "no growth of CuAl2, with solid C favoured", "125 to 150 °C": "unlimited growth, off the film's composition, with solid C favoured", "175 to 200 °C": "no growth of CuAl2, with solid C favoured", "225 to 325 °C": "unlimited growth, off the film's composition, with solid C favoured", "350 to 425 °C": "unlimited growth, off the film's composition", "450 to 600 °C": "unlimited growth, off the film's composition, with solid C favoured", "625 to 650 °C": "unlimited growth, off the film's composition"}}, "one_simulated_cycle": {"about": "Cycle 100 of rev-vdW-DF2's simulation at 125 °C, on each nm². Only the largest amounts are given.", "doses": [{"dose": "[CuI]3", "gases_given_off_less_taken_up": {"CH3(g)": 0.48, "[CuI]3(g)": -0.18, "CH4(g)": 0.0065}, "left_after_its_purge": {"Cu*": 5.5, "CH3*": 5.5, "CH2*": 2.2, "I*": 0.54}, "change_in_solids": {"Cu(s)": 0.54}}, {"dose": "Al(CH3)3", "gases_given_off_less_taken_up": {"Al(CH3)2I(g)": 0.54, "Al(CH3)3(g)": -0.54}, "left_after_its_purge": {"CH3*": 6.0, "Cu*": 5.5, "CH2*": 2.2}, "change_in_solids": {}}, {"dose": "H2", "gases_given_off_less_taken_up": {"CH4(g)": 0.036, "H2(g)": -0.017}, "left_after_its_purge": {"CH3*": 6.0, "Cu*": 5.5, "CH2*": 2.2}, "change_in_solids": {}}]}, "simulated_window_up_to_400_°C": {"rev-vdW-DF2": "none", "r²SCAN+rVV10": "none", "optB88-vdW": "none", "RPBE": "none", "agreement": "No functional has one.", "rev-vdW-DF2, if every adsorbate crowds every other": "none", "rev-vdW-DF2, if the steps whose tops weren't found have no barrier": "none", "rev-vdW-DF2, if a metal atom can join or leave the film with one halogen, as at a kink": "none", "self-limited growth, without the window's other conditions": {"rev-vdW-DF2": "none", "r²SCAN+rVV10": "75 to 150 and 275 to 300 °C", "optB88-vdW": "none", "RPBE": "100 to 275 °C"}}}